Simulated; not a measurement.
{"formula": "Na14Mg2Te9", "space_group": "P-3", "property": "point defect", "of": {"defect": "F on Te's site", "site": ["Te", "6g", 0.0465, 0.6938, 0.6629]}, "method": {"name": "HSE06 supercell at one k-point, with the atoms held where r²SCAN+rVV10 left them after a search in PBEsol, and corrected for its size", "program": "VASP 6.6.1, with our DFT code for the band gap and the permittivities, and pydefect 0.10.1 for the correction"}, "notes": ["Charges from +1 to −1 were calculated, in a supercell of 75 atoms whose images lie 15.1 Å apart. There, at one mean-value k-point, away from Γ, VASP relaxed 13 defect structures with PBEsol, and then, with r²SCAN+rVV10, the best at each charge that the defect held. A relaxation stops, often at its first step in the second functional, once it is predicted to gain under 4 meV more in the first or 8 meV in the second, and that gain is counted. One that runs out of steps may have up to 50 meV left. The size correction (after Kumagai and Oba) uses a static permittivity of 6.5 to 6.7 by axis. Of three sites it is on the one that is lowest at a charge of +1, by 0.11 and 0.69 eV in PBEsol. Its other charges were started only there, and on another site its levels may differ.", "Only the nearest neighbours are listed, so longer bonds may be left out.", "The remaining notes are on the crystal's structure and ground state.", "The gap in r²SCAN+rVV10 is typically 20 to 30% too narrow, by our tests.", "With spin–orbit coupling a gap in r²SCAN+rVV10 is usually too narrow, so it needn't be nearer the real one than the gap without."], "caution": "Some of these results are doubtful; see the notes after them.", "structure": {"cell": {"a": 8.786, "c": 12.303}, "sites": [["Na", "2c", 0, 0, 0.251], ["Na", "6g", 0.0241, 0.3498, 0.0891], ["Na", "6g", 0.0538, 0.682, 0.4078], ["Mg", "2d", "1/3", "2/3", 0.7422], ["Te", "1a", 0, 0, 0], ["Te", "2d", "1/3", "2/3", 0.9715], ["Te", "6g", 0.0465, 0.6938, 0.6629]], "relaxed_in": "r²SCAN+rVV10", "starting_structure": "a calculated one from the Alexandria database"}, "values": {"host_band_gap_eV": 3.03, "stable_charges": null, "transition_levels": [{"charges": "+1/-1", "above_valence_band_eV": null, "below_conduction_band_eV": null}]}, "ground_state": {"method": "r²SCAN+rVV10", "program": "our DFT code", "energy_above_hull_meV_per_atom": 7, "magnetic_order": "none"}, "notes_on_the_results": {"notes": ["VASP then ran HSE06 on two of the defect's structures and on the perfect cell, with the atoms held. Those are the states that were stable in r²SCAN or might become so, and the hybrid hasn't tested any other charge. The valence-band top is the perfect cell's highest level, moved by r²SCAN's step from its k-point to the true top, and the gap of 3.0 eV is HSE06's by our DFT code. These values leave out spin–orbit coupling, which narrows the ground state's gap by 0.23 eV.", "As the Fermi level rises through the gap, the defect's charge seems to go from +1 to −1. (+1/−1) isn't settled: at a charge of 0, the search for a trapped electron found only one that has at most a quarter of its orbital on any one atom, and whose depth this method can't give. Whatever that state's energy, the charges +1 and −1 cross 2.81 eV above the valence-band top and 0.22 eV below the conduction-band bottom, so the donor level is at least that deep. The charge of −1 may not be stable at all, since the state at a charge of 0 may lie lower.", "Counting from the valence-band top, the study from r²SCAN+rVV10's energies, in the same gap, has (+1/−1) unsettled at 2.74 eV. Not all of that study's levels are settled.", "At a charge of +1, it has 1 Mg at 1.93 Å and 2 Na at 2.31 to 2.36 Å, where Te had 1 Mg at 2.82 Å and 6 Na at 3.08 to 3.15 Å (of which 4 Na are now 4.25 to 4.69 Å away), and lies 1.2 Å off the site, and one Na atom has moved 0.8 Å away from the defect's site. At a charge of −1, it has 1 Mg at 1.95 Å and 3 Na at 2.31 to 2.52 Å, where Te had 1 Mg at 2.82 Å and 6 Na at 3.08 to 3.15 Å (of which 3 Na are now 4.24 to 4.31 Å away), and lies 1.7 Å off the site.", "HSE06 often makes so wide a gap too narrow, by a few tenths of an eV or, in the widest, by over 2 eV, so levels may lie further from one edge or both than is given, and one just inside the true gap may be missed.", "The remaining notes are on the crystal's structure and ground state.", "The ground state's band edges weren't searched for again with spin–orbit coupling, so its gap with that may be too wide."], "on_the_method": {"known_error": "Twenty donors' levels were 0.13 eV from measured ones on average, but the eight deeper than 0.1 eV were 0.3 off and the worst 1.2."}}, "run_times": {"this_property": ["Our DFT code, r²SCAN single point (25 atoms, 18 k-points): 22 s on 4 vCPUs (Intel Xeon).", "Our DFT code, r²SCAN single point (25 atoms, 48 k-points): 14 s on 16 vCPUs (Intel Xeon).", "Our DFT code, r²SCAN single point with band energies, 3 runs (25 atoms): from 15 s (24 k-points, bands at 4 k-points) to 28 s (18 k-points, bands at 37 k-points) on 16 vCPUs (Intel Xeon), summing to 67 s.", "Our DFT code, HSE06 single point with band energies (25 atoms, 18 k-points, bands at 2 k-points): 3.5 min on 32 vCPUs (Intel Xeon).", "Our DFT code, r²SCAN DFPT Γ-point phonons, permittivity and Born charges with their ground state (25 atoms, 18 k-points, further k-points of its own for the field's response): 3.1 min on 16 vCPUs (Intel Xeon).", "pydefect, finite-size charge corrections, 18 runs: 2 to 4 s each on 4 vCPUs, summing to 41 s.", "Its runs, timed or not, include those on the perfect crystal, and the semilocal search for the defect's structures."]}}